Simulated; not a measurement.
{"formula": "MnSb2S4", "space_group": "Pnma", "property": "Bader charges", "method": {"name": "r²SCAN, with Bader's analysis of the density", "program": "our DFT code", "known_error": "In our tests on over 100 crystals, our DFT code's and VASP's mean charges of an element differed by 0.01 e in the median, and by about 0.3 e at most, in perchlorates, where our DFT code's match a calculation with all the electrons."}, "notes": ["Sites are numbered by element in the order of the structure's list, and are given only where an element's atoms differ by 0.05 e or more.", "A Bader charge is not an oxidation state: in a salt it's usually smaller, and in an alloy it also counts how the atoms share the space.", "Our own script averages the atoms' charges, and gives any maximum of the density on a bond between two like atoms of a non-metal or metalloid to those atoms.", "The values leave out spin–orbit coupling.", "The remaining notes are on the crystal's structure and ground state.", "A real form can lie above another if it is made at high pressure or temperature. DFT can also misrank two forms, as r²SCAN puts rutile above anatase, and hcp Co above bcc.", "A non-collinear magnetic order, of which none was calculated, may be lower.", "r²SCAN can choose the wrong magnetic order, or give one to a crystal that really has none."], "caution": "The crystal's structure or ground state is in some doubt; see the notes after the results.", "structure": {"cell": {"a": 11.601, "b": 3.811, "c": 14.648}, "sites": [["Mn", "4c", 0.1838, 0.25, 0.1644], ["Sb", "4c", 0.0412, 0.25, 0.6183], ["Sb", "4c", 0.3583, 0.25, 0.4433], ["S", "4c", 0.0744, 0.25, 0.3149], ["S", "4c", 0.1964, 0.25, 0.7284], ["S", "4c", 0.2735, 0.25, 0.007], ["S", "4c", 0.4547, 0.25, 0.5948]], "relaxed_in": "r²SCAN", "starting_structure": "a measured one from the Crystallography Open Database"}, "values": {"mean_charges_e": {"Mn": 1.28, "Sb": 1.25, "S": -0.95}, "charges_of_unlike_sites_e": {"Sb1": 1.21, "Sb2": 1.3, "S1": -0.88, "S2": -0.97, "S3": -0.97, "S4": -0.98}, "mean_basin_volumes_Å3": {"Mn": 11.6, "Sb": 22.7, "S": 26.2}}, "ground_state": {"method": "r²SCAN", "program": "our DFT code", "energy_above_hull_meV_per_atom": 12, "magnetic_order": "antiferromagnetic"}, "notes_on_the_results": {"notes": ["The remaining notes are on the crystal's structure and ground state.", "Another structure of this formula, one from the Materials Project in space group C2/m, lies 9 meV per atom below the crystal.", "Without a U, the gap in r²SCAN of a compound with moments on an open d shell can be several times too narrow."]}, "run_times": {"this_property": ["Our DFT code, r²SCAN single point with Bader charges (56 atoms, 45 k-points, spin-polarised): 3.1 min on 16 vCPUs (AMD EPYC)."]}}